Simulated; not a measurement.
{"formula": "Pb2NiTeO6", "space_group": "Fm-3m", "property": "relaxed structure and formation energy", "method": {"name": "r²SCAN+U (U = 2.4 eV on Ni)", "program": "dft", "known_error": "On oxides and halides with a U in our tests, it missed measured formation enthalpies by 0.03 eV per atom and volumes by 1% on average. Its competing phases and elements may have used any of our builds. Put on one zero, their energies agreed within 0.13 meV per atom in nine of ten, but about one magnetic run in fifty ended in another state."}, "notes": ["A learned potential took the relaxation's first steps, and DFT finished it. No distortion of lower symmetry was looked for, except any that an order of spins or orbitals brings, so the crystal may be unstable against one.", "The values with spin–orbit coupling rest on a further run, with no atom moved and the spins started along c. All the others leave it out. In our tests on four compounds of Pb, formation energies lay 0.12 eV per atom below measured enthalpies on average without the coupling, and 0.03 below with it.", "The hull is built from a list of measured and predicted phases of these elements, in the same method. Most of those were relaxed by a learned potential and then loosely by DFT, which in a few left the potential's cell as it was.", "The energies of the metals with a U, and of O₂, F₂ and Cl₂, each have a shift that is fitted to measured formation enthalpies.", "The formation energy is relative to fcc Pb, Ni's fitted energy, trigonal Te and O₂'s fitted energy.", "Our list of phases has no other structure of this formula, so none was compared.", "Its gap is called direct or indirect in the zone of the magnetic cell, which is twice as large as the crystal's primitive cell and folds its bands.", "In our tests on oxides of divalent Mn or Ni, the gap in r²SCAN with a U was mostly too narrow, by up to 1.8 eV.", "r²SCAN+U can choose the wrong magnetic order, or give one to a crystal that really has none."], "values": {"formation_energy_eV_per_atom": -1.283, "energy_above_hull_meV_per_atom": 53, "band_gap_eV": 2.68, "gap_is_direct": true, "least_direct_gap_eV": 2.68, "density_g_per_cm3": 9.13, "volume_Å3_per_atom": 12.67, "magnetic_order": "antiferromagnetic", "kind_of_order_is_decided_in_this_method": true, "net_moment_μB_per_formula_unit": 0.0, "formation_energy_with_spin_orbit_eV_per_atom": -1.205, "band_gap_with_spin_orbit_eV": 2.66, "dimensions_of_bonding": 3, "is_polar": false, "nearest_neighbours_Å": {"Te–O": 1.92, "Ni–O": 2.06, "Pb–O": 2.82}, "neighbours": {"Pb": "12 O at 2.82 Å [PbO₁₂ cuboctahedron]", "Ni": "6 O at 2.06 Å [NiO₆ octahedron]", "Te": "6 O at 1.92 Å [TeO₆ octahedron]", "O": "1 Te at 1.92 Å, 1 Ni at 2.06 Å (Te–O–Ni 180°) and 4 Pb at 2.82 Å"}, "shortest_distances_of_other_pairs_Å": {"Pb–Ni": 3.45, "Pb–Pb": 3.99}, "lowest_mixture_of_other_formulas": [{"formula": "Pb6Ni9Te5O30", "space_group": "P6_322", "share_of_atoms": 0.556, "formation_energy_eV_per_atom": -1.325}, {"formula": "Pb2TeO5", "space_group": "C2/c", "share_of_atoms": 0.237, "formation_energy_eV_per_atom": -1.348, "structure_is_from": "the Materials Project"}, {"formula": "Pb5TeO8", "space_group": "P2_1/c", "share_of_atoms": 0.207, "formation_energy_eV_per_atom": -1.354, "structure_is_from": "the Materials Project"}], "energy_above_that_mixture_meV_per_atom": 53}, "structure": {"cell": {"a": 7.974}, "sites": [["Pb", "8c", 0.25, 0.25, 0.25], ["Ni", "4a", 0, 0, 0], ["Te", "4b", 0.5, 0.5, 0.5], ["O", "24e", 0.2589, 0, 0]], "relaxed_in": "r²SCAN+U (U = 2.4 eV on Ni)", "before_relaxation": {"source": "a calculated one from the Open Quantum Materials Database", "space_group": "Fm-3m", "cell": {"a": 7.958}, "sites": [["Pb", "8c", 0.25, 0.25, 0.25], ["Ni", "4a", 0, 0, 0], ["Te", "4b", 0.5, 0.5, 0.5], ["O", "24e", 0.2569, 0, 0]]}}, "notes_on_the_results": {"notes": ["Through its 12 O, Pb shares faces with 6 Pb, 4 Ni and 4 Te, and corners with 12 Pb. Through its 6 O, Ni shares faces with 8 Pb, and corners with 6 Te. Through its 6 O, Te shares faces with 8 Pb, and corners with 6 Ni.", "Occupations of the d shells' natural orbitals, out of 1 for each spin, with U = 2.4 eV on Ni: Ni, majority 1.00 × 3, 0.99 × 2 and minority 1.00 × 3, 0.12 × 2."]}, "run_times": {"relaxation_and_ground_state": ["The learned potential PET-OMat, first guess at the structure, which DFT may not use (10 atoms): 10 s on 4 vCPUs (Intel Xeon).", "r²SCAN+U single point, 6 runs: from 4 s (10 atoms, 4×4×4 k-mesh, light settings) to 10 s (20 atoms, 32 k-points, spin-polarised, light settings) on 4 vCPUs (Intel Xeon), summing to 40 s.", "r²SCAN+U relaxation (10 atoms, 4×4×4 k-mesh, spin-polarised, 6 steps): 9 s on 4 vCPUs (Intel Xeon).", "r²SCAN+U relaxation, 3 runs (spin-polarised): from 8 s (10 atoms, 7×7×7 k-mesh, 2 steps) to 12 s (20 atoms, 150 k-points, 2 steps) on 16 vCPUs (Intel Xeon), summing to 28 s.", "r²SCAN+U single point with band energies, 4 runs (20 atoms, 150 k-points, spin-polarised): from 7 s (bands at 5 k-points) to 18 s (bands at 45 k-points) on 16 vCPUs (Intel Xeon), summing to 43 s.", "r²SCAN+U single point with band energies (20 atoms, 36 k-points, bands at 11 k-points, spin-polarised): 20 s on 4 vCPUs (Intel Xeon).", "r²SCAN+U+SOC single point with band energies (20 atoms, 36 k-points, bands at 11 k-points): 40 s on 16 vCPUs (Intel Xeon).", "Together these used 35 vCPU-minutes."]}}